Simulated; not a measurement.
{"formula": "Sr2AuGa5", "space_group": "Cmcm", "property": "Bader charges", "method": {"name": "r²SCAN, with Bader's analysis of the density", "program": "our DFT code", "known_error": "In our tests on over 100 crystals, our DFT code's and VASP's mean charges of an element differed by 0.01 e in the median, and by about 0.3 e at most, in perchlorates, where our DFT code's match a calculation with all the electrons."}, "notes": ["Sites are numbered by element in the order of the structure's list, and are given only where an element's atoms differ by 0.05 e or more.", "A Bader charge is not an oxidation state: in a salt it's usually smaller, and in an alloy it also counts how the atoms share the space.", "Our own script averages the atoms' charges, and gives any maximum of the density on a bond between two like atoms of a non-metal or metalloid to those atoms.", "Electrons between the atoms, as in an electride, count as an atom's unless the density has a maximum there.", "The values leave out spin–orbit coupling."], "values": {"mean_charges_e": {"Sr": 1.37, "Au": -1.24, "Ga": -0.3}, "charges_of_unlike_sites_e": {"Sr1": 1.41, "Sr2": 1.34, "Ga1": -0.12, "Ga2": -0.37, "Ga3": -0.32}, "mean_basin_volumes_Å3": {"Sr": 18.9, "Au": 32.3, "Ga": 21.5}}, "structure": {"cell": {"a": 4.424, "b": 17.353, "c": 9.25}, "sites": [["Sr", "4a", 0, 0, 0], ["Sr", "4c", 0, 0.2014, 0.25], ["Au", "4c", 0, 0.5602, 0.25], ["Ga", "4c", 0, 0.4116, 0.25], ["Ga", "8f", 0, 0.187, 0.6085], ["Ga", "8f", 0, 0.352, 0.5168]], "relaxed_in": "r²SCAN", "starting_structure": "a calculated one from the Alexandria database"}, "ground_state": {"method": "r²SCAN", "program": "our DFT code", "energy_above_hull_meV_per_atom": 45, "magnetic_order": "none"}, "run_times": {"this_property": ["Our DFT code, r²SCAN single point with Bader charges (16 atoms, 270 k-points): 23 s on 16 vCPUs (AMD EPYC)."]}}